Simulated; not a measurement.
{"formula": "Zn2PN3", "space_group": "Cmc2_1", "property": "core-level binding energy in X-ray photoemission", "of": {"line": "P 2p3/2"}, "method": {"name": "HSE06 without the valence electrons' spin–orbit coupling, with a core electron taken out of one atom in a supercell of 72 atoms, and the valence electrons relaxed (ΔSCF)", "program": "dft", "known_error": "In our tests without moments, this calculation in HSE06 missed 25 measured lines of B to Ti by 0.45 eV on average, mostly on the low side."}, "notes": ["The hole leaves the supercell charged. The DFT code adds 0.45 eV for its periodic images, with the electrons' permittivity of 5.0 to 5.1 that it gives in r²SCAN.", "Counted from the valence band's top, an energy tells as much of that top as of the atom's charge, and a spectrum that is counted from the Fermi level would lie higher.", "The energies are the calculation's own, with no measured line to set their scale. In the supercell, the DFT code's search for a lower state of the electrons was off. Satellites, vibrations and surfaces are left out.", "The remaining notes are on the crystal's structure and ground state.", "The gap in r²SCAN is typically 20 to 30% too narrow, by our tests."], "values": {"binding_energy_from_the_valence_band_top_eV": 130.76, "counted_from": "the valence band's top"}, "structure": {"cell": {"a": 9.329, "b": 5.448, "c": 4.931}, "sites": [["Zn", "8b", 0.165, 0.1593, 0], ["P", "4a", 0, 0.3401, 0.4871], ["N", "4a", 0, 0.3811, 0.8335], ["N", "8b", 0.1445, 0.1958, 0.4043]], "relaxed_in": "r²SCAN", "starting_structure": "a calculated one from the Materials Project"}, "ground_state": {"method": "r²SCAN", "program": "dft", "energy_above_hull_meV_per_atom": 0, "magnetic_order": "none"}, "notes_on_the_results": {"notes": ["The same calculation in plain r²SCAN gives 133.22 eV. Part of that difference is the core's own, and alike in all of the element's crystals."]}, "run_times": {"this_property": ["HSE06 single point (12 atoms, 36 k-points): 13 s on 16 vCPUs (AMD EPYC).", "r²SCAN DFPT permittivity and Born charges with their ground state (12 atoms, 72 k-points, further k-points of its own for the field's response): 8 s on 16 vCPUs (AMD EPYC).", "pydefect, image-charge correction: 2 s on 4 vCPUs (AMD EPYC).", "HSE06 ΔSCF core-level binding energy from a ground state and a spin-polarised core-hole run (72 atoms, 6 k-points): 19 min on 16 vCPUs (AMD EPYC).", "r²SCAN single point (12 atoms, 36 k-points): 5 s on 4 vCPUs (AMD EPYC).", "r²SCAN ΔSCF core-level binding energy from a ground state and a spin-polarised core-hole run (72 atoms, 6 k-points): 61 s on 16 vCPUs (AMD EPYC).", "Together these used 5.5 vCPU-hours."]}}